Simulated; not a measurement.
{"formula": "Cr2As3", "space_group": "C2/m", "property": "magnetic ground state among collinear orders", "method": {"name": "r²SCAN", "program": "dft", "known_error": "On metals of V to Ni other than oxides and halides in our tests, it told rightly whether a magnet has a net moment or is an antiferromagnet in 82 of 96, made strong magnets' net moments 14% too large on average, and gave moments to 13 of 22 that have no magnetic order. Its competing phases and elements may have used any of our builds. Put on one zero, their energies agreed within 0.13 meV per atom in nine of ten, but about one magnetic run in fifty ended in another state."}, "notes": ["The moments are spins alone, and a site's is that within a sphere whose radius is about 0.4 of its atom's shortest bond.", "A label such as Cr1 counts that element's sites, in the structure's order.", "r²SCAN puts the magnetic metals Cr, Fe and Co too low in energy beside many of their compounds, so one that has been made can seem unstable, most of all where that element is among its competing phases.", "Plain r²SCAN's moments in the antiferromagnetic metals that we tested were about right where the measured ones are large, but 1 to 2 μB too high where those are about 2 μB or less. Plain r²SCAN also gives moments, small or large, to many metals that have no magnetic order.", "r²SCAN's large moments on Cr made several metals' volumes over 5% too large in our tests."], "caution": "Some of these results are doubtful; see the notes after them.", "values": {"magnetic_order": "antiferromagnetic", "kind_of_order_is_decided_in_this_method": true, "net_moment_μB_per_formula_unit": 0.0, "site_moments_μB": {"Cr1": [2.68, -2.68], "Cr2": [2.4, -2.4], "As1": [0.21, -0.21], "As2": [0.17, -0.17]}, "list_of_orders": [{"order": "the ground state's order (spins opposed in all of the Cr1–Cr2 pairs at 3.10 Å, none of the Cr2–Cr2 pairs at 3.13 Å, all of the Cr1–Cr1 pairs at 3.24 Å and none of the Cr1–Cr2 pairs at 4.40 Å)", "energy_meV_per_magnetic_atom": -75}, {"order": "spins opposed in all of the Cr1–Cr2 pairs at 3.10 Å, none of the Cr2–Cr2 pairs at 3.13 Å, none of the Cr1–Cr1 pairs at 3.24 Å and none of the Cr1–Cr2 pairs at 4.40 Å", "energy_meV_per_magnetic_atom": -12.3}, {"order": "spins opposed in all of the Cr1–Cr2 pairs at 3.10 Å, all of the Cr2–Cr2 pairs at 3.13 Å, all of the Cr1–Cr1 pairs at 3.24 Å and all of the Cr1–Cr2 pairs at 4.40 Å", "energy_meV_per_magnetic_atom": -9.3}, {"order": "parallel spins", "energy_meV_per_magnetic_atom": 0}]}, "structure": {"cell": {"a": 12.465, "b": 3.616, "c": 9.098, "beta": 122.69}, "sites": [["Cr", "4i", 0.1327, 0, 0.3523], ["Cr", "4i", 0.2466, 0, 0.1384], ["As", "4i", 0.1029, 0, 0.8218], ["As", "4i", 0.3741, 0, 0.4634], ["As", "4i", 0.3947, 0, 0.8641]], "relaxed_in": "r²SCAN", "starting_structure": "a guess, made by putting other elements into another crystal's structure, and relaxing or resizing it with learned potentials"}, "ground_state": {"method": "r²SCAN", "program": "dft", "energy_above_hull_meV_per_atom": 96}, "notes_on_the_results": {"notes": ["By their coarse meshes of k-points, the list's energies can be several meV off.", "Spins are opposed in all of the Cr1–Cr2 pairs at 2.96 Å and in none of the Cr2–Cr2 pairs at 3.14 Å.", "This is the lowest state found from 32 collinear starts. The list's distances and energies, per Cr, are from rougher runs with fewer k-points, on the structure relaxed from parallel spins. With the two compared states relaxed and with the full k-points, this state lies 107 meV per Cr below parallel spins. The list leaves out further states, from +15.4 up."]}}